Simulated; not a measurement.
{"step": "CH3N(C)CH* → CH3NC* + CH*", "face": "Co(0001)", "about": "Part of a network of reactions for the thermal atomic layer deposition of Co on itself. The slab was cut from the crystal at rev-vdW-DF2's lattice (a = 2.478, c = 4.003 Å), and is 6.0 Å thick, with its lowest 50% of atoms held. It's a magnet in rev-vdW-DF2, with up to 1.7 μB on an atom, and the learned potentials that proposed its structures take no spin. In rev-vdW-DF2's tests of this slab with Cl, CO and an adatom, a finer k-mesh than the energies' moved an energy of adsorption by up to 0.02 eV (1.2%), a wider cell (where the site was the same) by 0.01 eV (0.7%), and more held layers by 0.02 eV (0.9%), where the percentages are of those energies' mean size. r²SCAN+rVV10 makes the clean slab a stronger magnet than rev-vdW-DF2 does (1.80 μB an atom against 1.67), and can stand apart on it: counted from CH₄ and H₂, it puts a C atom 0.67 eV higher, against at most 0.13 on the pure metals without spin.", "method": "Plane-wave PAW DFT in our DFT code. rev-vdW-DF2 made the structures and vibrations, from starts that learned potentials proposed, and r²SCAN+rVV10, optB88-vdW and RPBE are single points on those structures. optB88-vdW is close kin to rev-vdW-DF2, so their agreement shows little, and RPBE has no dispersion, so it binds large fragments too weakly. A star marks what is adsorbed. Each fragment is alone in its cell on a clean face, where a film that grows is crowded and rough. Energies are electronic, with no zero-point energy unless they say so. The slab is Co64, with its lowest 32 atoms held, in a cell of 0.85 nm² by 22.5 Å, with a dipole correction. Its k-mesh is 2×2 shifted for structures and 3×3 shifted for energies, which are extrapolated from a Gaussian smearing of 0.2 eV. Each energy had a search for lower electronic states. rev-vdW-DF2's also tested for a magnet, and the other methods have spin only where it found one. Wavenumbers are with the slab held still, so by the reduced mass the stretch of a bond to one of its atoms is too low, by up to about half where that atom is much the lighter. Reactants and products are each at their lowest found, and apart, from runs that aren't among those timed here. Atoms count as bonded within 1.22 times the sum of their covalent radii plus 0.1 Å, and hollows of different stacking aren't told apart.", "search": "The learned potential PET-MAD began 18 scans and 40 guesses with the bonds half made, and refined the lowest, which it also tried at 24 other places. Another learned potential climbed from 32 copies of the lowest tops. DFT tried 2 of the lowest paths, and a lower one may exist. Moves between sites and conformers are taken to be faster than the step. One calculator jumped between all these structures, which is the likely cause of any warning on its trajectory's energy.", "known_errors": ["Against 15 barriers of small molecules on Ru, Rh, Ir and NiAl, derived from measurements (three are those of functionals that match molecular beams, one of them RPBE), the mean absolute error was 0.41 eV (46% of the mean size) in rev-vdW-DF2, 0.50 (55%) in r²SCAN+rVV10, 0.35 (39%) in optB88-vdW and 0.16 (18%) in RPBE. On average rev-vdW-DF2 put the 7 from the gas 0.56 eV (77%) too low, the 5 splittings on the surface 0.29 eV (31%) too low and the 3 recombinations 0.28 eV (22%) too high. In rev-vdW-DF2, 29 differences between them of over 0.2 eV (0.87 on average) were 58% off, and 86% had the right sign. So rev-vdW-DF2 missed our pass mark (0.2 eV and 25%, with differences under 50% off and 85% right in sign). RPBE met it. Trends between faces are barely tested. No measured case had a halogen, a precursor or a large ligand, or was on Mo or a silicide.", "A random 162 steps were searched again on PET-MAD alone, about three times as hard and from another seed. In rev-vdW-DF2 its top was over 0.1 eV lower (about 14% of a typical barrier) in 24, and that much higher in 11. Only 10 of the lower ones were converged saddles that lead to the products, and those were at most 0.5 eV lower.", "As a test of the program alone, VASP made r²SCAN+rVV10 single points on the same structures for 1099 steps of smaller fragments without spin. Its barriers differed from our DFT code's by a mean 0.004 eV (0.6% of their mean size), and by at most 0.03."], "outcome": "The top is a saddle that was converged on DFT's forces, with a negative curvature along its mode. DFT relaxations from its two sides gave the structures before and after it. Those could stop at 0.05 eV/Å, so either may be a shelf and no true minimum.", "top_above_the_reactants_eV": {"rev-vdW-DF2": 0.42, "r²SCAN+rVV10": 0.57, "optB88-vdW": 0.41, "RPBE": 0.42, "range": "0.16 eV, 35% of their mean size (0.16 eV without RPBE)"}, "reaction_energy_eV": {"rev-vdW-DF2": -0.52, "r²SCAN+rVV10": -0.38, "optB88-vdW": -0.61, "RPBE": -0.81, "range": "0.43 eV, 74% of their mean size (0.23 eV without RPBE)", "signs": "agree"}, "rates": {"about": "By transition-state theory, at kT/h over the highest in free energy of the top and the two sides, with no tunnelling, diffusion or count of equivalent paths. Where two fragments meet, a constant is per site, and is to be multiplied by both coverages. The adsorbate's atoms vibrate harmonically on a rigid slab, with imaginary modes and those under 50 cm⁻¹ raised to that, which understates the entropy of what is loosely bound.", "°C": [200, 300, 400], "forward": {"rev-vdW-DF2_zero_point_change_to_the_top_eV": -0.08, "rev-vdW-DF2_prefactor_over_the_top_at_300_°C_per_s": "8.6e+12", "log10_rate_constant_per_s": {"rev-vdW-DF2": [9.1, 9.9, 10.4], "r²SCAN+rVV10": [7.6, 8.6, 9.3], "optB88-vdW": [9.3, 10.0, 10.5], "RPBE": [9.2, 9.9, 10.4], "range": [1.7, 1.4, 1.2], "range_without_RPBE": [1.7, 1.4, 1.2]}}, "backward": {"rev-vdW-DF2_zero_point_change_to_the_top_eV": 0.02, "rev-vdW-DF2_prefactor_over_the_top_at_300_°C_per_s": "2.7e+11", "log10_rate_constant_per_s": {"rev-vdW-DF2": [1.2, 3.0, 4.2], "r²SCAN+rVV10": [1.1, 2.8, 4.1], "optB88-vdW": [0.3, 2.2, 3.6], "RPBE": [-1.9, 0.4, 2.0], "range": [3.1, 2.6, 2.2], "range_without_RPBE": [0.9, 0.8, 0.6]}}}, "in_rev-vdW-DF2": {"apart": {"CH3N(C)CH*": "C to 3 Co (×2); N to 1 Co", "CH*": "C to 3 Co", "CH3NC*": "C to 3 Co"}, "along_the_path": {"before": {"eV_against_the_top_on_the_structures_mesh": -0.44, "parting_N2–C3_Å": 1.42, "bonded": "C to 3 Co (×2); N to 1 Co"}, "top": {"eV_against_the_top_on_the_structures_mesh": 0.0, "parting_N2–C3_Å": 1.85, "bonded": "C to 3 Co (×2); N to 1 Co"}, "after": {"eV_against_the_top_on_the_structures_mesh": -0.93, "parting_N2–C3_Å": 3.09, "bonded": "C to 3 Co (×2)"}}, "at_the_top": {"bonds_to_the_slab_Å": {"C1–Co(s)": [1.85, 1.88, 1.97], "N2–Co(s)": [2.07], "C3–Co(s)": [1.86, 1.95, 1.97]}, "own_bonds_Å": {"C1–N2": 1.32, "N2–C3": 1.85, "C3–H4": 1.1, "N2–C5": 1.46, "C5–H6": 1.1, "C5–H7": 1.1, "C5–H8": 1.1}, "bader_charge_e": -0.85, "bader_charges_e": {"C1": 0.07, "N2": -1.03, "C3": -0.4, "H4": 0.08, "C5": 0.33, "H6": 0.04, "H7": 0.03, "H8": 0.03}, "work_function_eV": {"clean": 5.21, "with_it": 4.38}, "d_band_centre_of_the_bonded_atoms_when_clean_eV": -1.39, "moment_of_the_cell_μB": {"clean": 106.89, "with_it": 103.64}, "largest_move_of_a_slab_atom_Å": 0.11, "wavenumbers_cm-1": "453i 105 129 167 272 299 330 373 433 540 553 576 901 988 1068 1105 1325 1404 1419 1430 2911 2960 2987 3025", "structure_Å": "C1 0.00 0.00 1.24; N2 0.19 1.02 2.06; C3 1.37 2.24 1.33; H4 1.57 2.72 2.30; C5 -0.73 1.44 3.11; H6 -0.56 0.82 4.01; H7 -0.52 2.49 3.36; H8 -1.78 1.34 2.79; Co(s) -1.28 -0.65 0.06; Co(s) -0.02 1.59 0.08; Co(s) 1.28 -0.67 0.03; Co(s) 2.53 1.52 0.06; Co(s) 1.24 3.71 0.05"}}, "run_times": ["a search for a fragment's poses with the learned potential PET-MAD (72 atoms): 684 s on 16 vCPUs (Intel Xeon).", "a search for a step's saddles with the learned potential PET-MAD (72 atoms): 512 s on 16 vCPUs (AMD EPYC).", "rev-vdW-DF2 search for a saddle and its ends in our DFT code, with the learned potential PET-MAD choosing the steps (72 atoms): 803 s on 16 vCPUs (AMD EPYC).", "rev-vdW-DF2 relaxation of a slab in our DFT code (64 atoms): 82 s on 16 vCPUs (Intel Xeon).", "rev-vdW-DF2 single point on a slab in our DFT code, with a search for lower electronic states, 3 runs (64 to 72 atoms): 138 to 294 s each on 16 vCPUs (AMD EPYC, Intel Xeon).", "r²SCAN+rVV10 single point on a slab in our DFT code, with a search for lower electronic states, 2 runs (64 to 72 atoms): 241 to 754 s each on 16 vCPUs (AMD EPYC, Intel Xeon).", "optB88-vdW single point on a slab in our DFT code, with a search for lower electronic states, 2 runs (64 to 72 atoms): 277 to 406 s each on 16 vCPUs (Intel Xeon).", "RPBE single point on a slab in our DFT code, with a search for lower electronic states, 2 runs (64 to 72 atoms): 124 to 192 s each on 16 vCPUs (AMD EPYC).", "searches for saddles and their ends with a learned potential, and not DFT (72 atoms): 32 s on one shared H100.", "rev-vdW-DF2 force constants of an adsorbate by finite differences in our DFT code, 2 runs (72 atoms): 420 to 422 s each on 16 vCPUs (AMD EPYC)."]}